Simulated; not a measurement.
{"material": "amorphous Sr₀.₆Si₀.₄O₁.₄ on GaN", "family": "amorphous insulators on GaN and silicon carbide", "design": {"channel": "GaN", "host": "Sr", "guest": "Si", "share": 0.4, "nitrogen": 0}, "what": "one cell of amorphous Sr₀.₆Si₀.₄O₁.₄", "formula": "Sr27O63Si18", "method": "Quenched from the melt with the learned potential PET-MAD, which also gave the vibrations, and relaxed with its cell in r²SCAN (our DFT code). The gap with vibrations is from one snapshot, so its difference from the gap at rest is noisy. A gap is at Γ. It passes over one filled level for every 20 anions, and up to as many empty ones that are spread over fewer than ten atoms. The optical permittivity is from r²SCAN in VASP.", "check_against_measurements": {"summary": "Barriers for holes were compared with 18 photoemission values from three groups, mostly of simple oxides on GaN. A change of insulator within one group's values was 0.63 eV off, against 1.03 eV for predicting no change, but among the metal oxides alone it was hardly better than predicting no change. Barriers for electrons failed the same check (1.6 eV off, no better than no change), and oxynitrides, the interface's own dipole and the other properties are unchecked.", "properties": {"barrier for holes": {"bar": "missed, with an error in a change of 0.63 eV, where 0.5 was allowed and predicting no change gives 1.03", "least_change_taken_as_resolved": "0.65 eV"}}, "failed": {"barrier for electrons": "an error in a change of 1.63 eV, against a bar of 0.50 and 1.60 for predicting no change"}}, "known_limit": "Against 12 measured cases on GaN and SiC, ten of this method's conduction edges were within about 0.8 eV, as often high as low. MgO's was about 3 eV too low, and that of an oxide of Al and Ti 1.5 eV too high. So a change in the barrier for electrons between insulators was no better than predicting none.", "caveats": ["By our own rule, a cell is partly crystallised if its cations' strongest Bragg peak is over half a perfect crystal's. Glassy ones have 0.15 to 0.4 of it, and some lie between.", "The hybrid's gaps of these glasses can miss those of real films by about 2 eV either way. Silica's is 9.9 eV against a measured 8.9 (Afanas'ev and Stesmans, 2000), and MgO's barriers on GaN are 2.3 eV for holes and 0.1 for electrons, against a measured 1.2 and 2.8 (Supardan and colleagues, 2019)."], "quench_ps": 13.8, "partly_crystallised": false, "density_g_cm3": 3.551, "optical_permittivity_zz": 2.631, "gap_ev": {"r2scan": 3.542, "hse06": 4.496, "dielectric_dependent_pbe0": 6.368, "dielectric_dependent_pbe0_with_vibrations": 5.989}, "cations": {"Si": {"anions_around": 4.0, "median_bond_angstrom": 1.631}, "Sr": {"anions_around": 6.074, "median_bond_angstrom": 2.565}}, "largest_force_left_ev_angstrom": 0.018, "structure_from_learned_potential": {"lattice_angstrom": [[12.221, 0.0, 0.0], [0.0, 12.221, 0.0], [0.0, 0.0, 12.221]], "sites_fractional": [["O", 0.0871, 0.2749, 0.9462], ["O", 0.6956, 0.4233, 0.4444], ["O", 0.7469, 0.4609, 0.2339], ["Sr", 0.0359, 0.1673, 0.7109], ["O", 0.3407, 0.2585, 0.6068], ["O", 0.2586, 0.1815, 0.1922], ["Sr", 0.5116, 0.6626, 0.555], ["Sr", 0.1412, 0.7378, 0.8678], ["Sr", 0.3524, 0.8143, 0.3188], ["O", 0.3975, 0.0422, 0.2694], ["Sr", 0.2734, 0.8678, 0.6472], ["O", 0.4212, 0.9162, 0.7811], ["O", 0.7296, 0.6056, 0.8876], ["Sr", 0.1024, 0.08, 0.0152], ["Sr", 0.3601, 0.2031, 0.3873], ["O", 0.5681, 0.5934, 0.7376], ["Si", 0.321, 0.0701, 0.1544], ["Sr", 0.3798, 0.503, 0.3591], ["O", 0.757, 0.7253, 0.0567], ["O", 0.1733, 0.8044, 0.4503], ["Si", 0.2409, 0.3516, 0.5804], ["Si", 0.3422, 0.1302, 0.6459], ["Si", 0.4849, 0.9679, 0.5158], ["Sr", 0.7535, 0.8814, 0.8996], ["O", 0.6226, 0.2806, 0.5846], ["O", 0.4254, 0.853, 0.5127], ["Si", 0.1773, 0.6766, 0.4189], ["O", 0.9443, 0.1226, 0.1264], ["O", 0.2299, 0.6586, 0.3004], ["O", 0.2461, 0.3597, 0.4489], ["Si", 0.8269, 0.733, 0.3697], ["O", 0.1347, 0.3196, 0.645], ["O", 0.7814, 0.563, 0.6801], ["O", 0.5526, 0.9933, 0.4034], ["Sr", 0.7541, 0.0726, 0.5798], ["O", 0.5135, 0.8781, 0.2078], ["Si", 0.9883, 0.9101, 0.7591], ["O", 0.0541, 0.9753, 0.8544], ["O", 0.5829, 0.587, 0.0462], ["Si", 0.9838, 0.5635, 0.3307], ["O", 0.9164, 0.9926, 0.6797], ["O", 0.3012, 0.4345, 0.1917], ["O", 0.9495, 0.3423, 0.7934], ["Sr", 0.4289, 0.6172, 0.883], ["Sr", 0.1552, 0.3373, 0.2734], ["Si", 0.2491, 0.591, 0.6415], ["Si", 0.5257, 0.9942, 0.2672], ["O", 0.402, 0.0898, 0.0511], ["O", 0.7657, 0.8285, 0.3073], ["O", 0.5046, 0.4634, 0.5397], ["Sr", 0.2194, 0.5929, 0.1102], ["O", 0.3487, 0.4347, 0.882], ["Si", 0.9584, 0.3058, 0.92], ["Sr", 0.012, 0.9113, 0.4986], ["O", 0.5132, 0.3149, 0.3891], ["O", 0.7989, 0.2118, 0.344], ["O", 0.8969, 0.0458, 0.4233], ["Sr", 0.1523, 0.4362, 0.8304], ["O", 0.5841, 0.7721, 0.9334], ["O", 0.2589, 0.6164, 0.5087], ["O", 0.6721, 0.4165, 0.8004], ["O", 0.8963, 0.182, 0.9226], ["Sr", 0.6876, 0.4113, 0.0028], ["Si", 0.6868, 0.5471, 0.7711], ["O", 0.2909, 0.4618, 0.6436], ["O", 0.6109, 0.0765, 0.2151], ["O", 0.8931, 0.4852, 0.3932], ["O", 0.2278, 0.0764, 0.6717], ["O", 0.8914, 0.2134, 0.5511], ["Sr", 0.9161, 0.5869, 0.0548], ["O", 0.9035, 0.3894, 0.008], ["Si", 0.7627, 0.4982, 0.3593], ["Sr", 0.8074, 0.3672, 0.6473], ["O", 0.8838, 0.763, 0.4837], ["O", 0.4771, 0.6683, 0.3552], ["Sr", 0.4137, 0.881, 0.9915], ["O", 0.547, 0.302, 0.066], ["O", 0.0639, 0.6048, 0.4291], ["O", 0.566, 0.9829, 0.6225], ["Sr", 0.6364, 0.2771, 0.2425], ["Sr", 0.8034, 0.0118, 0.2455], ["O", 0.614, 0.0218, 0.8302], ["O", 0.0825, 0.5894, 0.9657], ["Si", 0.659, 0.6747, 0.9835], ["O", 0.2448, 0.9674, 0.1257], ["Sr", 0.4802, 0.381, 0.7287], ["O", 0.919, 0.6727, 0.2856], ["O", 0.1301, 0.5995, 0.697], ["O", 0.9155, 0.8088, 0.8076], ["O", 0.0768, 0.8467, 0.6782], ["O", 0.2999, 0.7281, 0.9816], ["Sr", 0.9422, 0.6695, 0.652], ["Si", 0.5115, 0.0057, 0.7516], ["Sr", 0.6161, 0.704, 0.2251], ["Si", 0.8451, 0.1369, 0.0387], ["O", 0.0327, 0.4983, 0.2281], ["Si", 0.9062, 0.1818, 0.4203], ["O", 0.3331, 0.6736, 0.7], ["Sr", 0.3613, 0.3213, 0.045], ["O", 0.7799, 0.0231, 0.0269], ["O", 0.7356, 0.6291, 0.3824], ["O", 0.7604, 0.2272, 0.0866], ["Sr", 0.5928, 0.1242, 0.0112], ["Si", 0.5805, 0.366, 0.493], ["O", 0.3911, 0.0651, 0.5329], ["Sr", 0.9039, 0.3176, 0.2061], ["O", 0.4433, 0.1243, 0.7338], ["O", 0.0123, 0.2324, 0.3611]]}, "structure_after_r2scan": {"lattice_angstrom": [[12.43, 0.231, -0.096], [0.231, 12.299, -0.059], [-0.096, -0.059, 11.871]], "sites_fractional": [["O", 0.0833, 0.2751, 0.9517], ["O", 0.6967, 0.4265, 0.4499], ["O", 0.7464, 0.4587, 0.236], ["Sr", 0.0402, 0.1669, 0.7057], ["O", 0.3438, 0.2599, 0.6103], ["O", 0.2565, 0.1785, 0.1876], ["Sr", 0.5073, 0.6665, 0.5552], ["Sr", 0.1433, 0.7395, 0.8692], ["Sr", 0.3435, 0.8161, 0.3057], ["O", 0.4061, 0.0495, 0.271], ["Sr", 0.2704, 0.8702, 0.6426], ["O", 0.4195, 0.9139, 0.777], ["O", 0.7322, 0.605, 0.8887], ["Sr", 0.1077, 0.0826, 0.0227], ["Sr", 0.3681, 0.2134, 0.3837], ["O", 0.5671, 0.5962, 0.7402], ["Si", 0.3271, 0.0696, 0.1541], ["Sr", 0.3792, 0.5026, 0.3586], ["O", 0.7548, 0.7261, 0.061], ["O", 0.1704, 0.8043, 0.4456], ["Si", 0.2427, 0.3527, 0.5829], ["Si", 0.3457, 0.1311, 0.6456], ["Si", 0.4856, 0.967, 0.5137], ["Sr", 0.753, 0.8755, 0.8994], ["O", 0.6271, 0.2797, 0.5838], ["O", 0.4215, 0.858, 0.506], ["Si", 0.1754, 0.6766, 0.4144], ["O", 0.9452, 0.1209, 0.1231], ["O", 0.2269, 0.6565, 0.2933], ["O", 0.2459, 0.3616, 0.4479], ["Si", 0.8181, 0.7324, 0.375], ["O", 0.1397, 0.3205, 0.648], ["O", 0.7779, 0.5639, 0.6769], ["O", 0.5595, 0.9876, 0.4045], ["Sr", 0.7532, 0.0775, 0.5777], ["O", 0.5113, 0.8789, 0.203], ["Si", 0.9898, 0.9126, 0.7632], ["O", 0.0571, 0.9791, 0.858], ["O", 0.5863, 0.5895, 0.0472], ["Si", 0.9781, 0.5645, 0.3338], ["O", 0.9146, 0.992, 0.6807], ["O", 0.2984, 0.4237, 0.1949], ["O", 0.953, 0.3472, 0.7889], ["Sr", 0.4294, 0.6179, 0.8878], ["Sr", 0.1513, 0.3355, 0.2711], ["Si", 0.2475, 0.5914, 0.6432], ["Si", 0.5298, 0.9924, 0.2662], ["O", 0.4041, 0.0888, 0.0479], ["O", 0.7572, 0.8308, 0.3134], ["O", 0.5061, 0.4656, 0.5438], ["Sr", 0.2233, 0.5841, 0.1034], ["O", 0.3455, 0.441, 0.8883], ["Si", 0.9574, 0.3081, 0.9182], ["Sr", 0.0034, 0.8994, 0.4978], ["O", 0.5174, 0.3224, 0.3853], ["O", 0.8007, 0.2104, 0.3436], ["O", 0.9044, 0.044, 0.4177], ["Sr", 0.1493, 0.436, 0.8311], ["O", 0.5832, 0.772, 0.9322], ["O", 0.2571, 0.6158, 0.5071], ["O", 0.6742, 0.4184, 0.7976], ["O", 0.8955, 0.1877, 0.9147], ["Sr", 0.6871, 0.4114, 0.0053], ["Si", 0.6861, 0.5478, 0.7694], ["O", 0.2914, 0.4623, 0.6461], ["O", 0.6149, 0.0706, 0.2141], ["O", 0.8912, 0.4904, 0.4018], ["O", 0.2338, 0.0793, 0.6681], ["O", 0.8938, 0.209, 0.5537], ["Sr", 0.9158, 0.588, 0.0509], ["O", 0.8998, 0.392, 0.0072], ["Si", 0.7618, 0.4999, 0.3639], ["Sr", 0.8092, 0.3689, 0.6427], ["O", 0.8749, 0.758, 0.4935], ["O", 0.4693, 0.668, 0.351], ["Sr", 0.4142, 0.8806, 0.9902], ["O", 0.5472, 0.3027, 0.062], ["O", 0.0636, 0.6092, 0.4271], ["O", 0.566, 0.9765, 0.6244], ["Sr", 0.6399, 0.274, 0.242], ["Sr", 0.8058, 0.008, 0.2402], ["O", 0.6089, 0.0106, 0.838], ["O", 0.0812, 0.5901, 0.9621], ["Si", 0.6595, 0.6756, 0.9845], ["O", 0.2584, 0.9634, 0.1314], ["Sr", 0.4813, 0.3836, 0.732], ["O", 0.909, 0.6723, 0.2877], ["O", 0.1298, 0.5994, 0.6973], ["O", 0.9232, 0.8123, 0.8155], ["O", 0.0783, 0.847, 0.6813], ["O", 0.301, 0.7283, 0.9884], ["Sr", 0.9391, 0.665, 0.663], ["Si", 0.5098, 0.9993, 0.7535], ["Sr", 0.6102, 0.7052, 0.2277], ["Si", 0.8476, 0.1375, 0.0313], ["O", 0.024, 0.4956, 0.229], ["Si", 0.9095, 0.1784, 0.419], ["O", 0.327, 0.6744, 0.7043], ["Sr", 0.362, 0.314, 0.0426], ["O", 0.7858, 0.0253, 0.0176], ["O", 0.7303, 0.6305, 0.3853], ["O", 0.7616, 0.2268, 0.0827], ["Sr", 0.5951, 0.1224, 0.0101], ["Si", 0.5836, 0.3694, 0.494], ["O", 0.3973, 0.0706, 0.5289], ["Sr", 0.9013, 0.3173, 0.2057], ["O", 0.4442, 0.1209, 0.7388], ["O", 0.0109, 0.2321, 0.3612]]}, "run_times": ["r²SCAN and HSE06 on the channel's crystal in our DFT code (4 atoms): 11 s on 16 vCPUs (Intel Xeon).", "melt, quench and vibrations of the glass with PET-MAD, 6 runs (108 atoms): 1,565 to 3,192 s each on 4 vCPUs (AMD EPYC).", "r²SCAN relaxation of the glass in our DFT code, 6 runs (108 atoms): 127 to 496 s each on 16 vCPUs (AMD EPYC, Intel Xeon).", "levels of the glass in our DFT code, once with HSE06 and twice with dielectric-dependent PBE0, 6 runs (108 atoms): 203 to 370 s each on 16 vCPUs (AMD EPYC, Intel Xeon).", "melt and quench of the insulator on the channel with PET-MAD, 10 runs (290 atoms): 1,551 to 13,207 s each on 16 vCPUs (AMD EPYC).", "r²SCAN relaxation of the stack in our DFT code, 10 runs (380 atoms): 434 to 940 s each on 16 vCPUs (AMD EPYC, Intel Xeon)."]}